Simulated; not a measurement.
{"formula": "Mn4GaSiC2", "space_group": "P-6m2", "property": "magnetocrystalline anisotropy and orbital moments", "method": {"name": "r²SCAN with spin–orbit coupling, in the projected form, by second variation, summed by tetrahedra", "program": "dft", "known_error": "On 20 ferromagnetic metals in our tests, given their measured structures and orders, it had the measured easy direction for 16 and the anisotropy constant within a factor of two for 10, but another order can reverse its sign. r²SCAN has no unique form for spins that can tilt. On 60 random magnets with small cells, in the DFT code but with smearing, older PAW data and coarser k-meshes, the spin–orbit part in its multicollinear form, which we trust less, differed from the projected form's by a median of 21%, and had the other sign for 6. In the projected form, second variation came within 10% of self-consistent runs for 56 of the 58 of those that had both."}, "notes": ["The anisotropy is for 0 K, and includes the dipolar energy. We haven't tested the orbital moments against measurements.", "The remaining notes are on the crystal's structure and ground state.", "r²SCAN can give a metal moments that are too large, or that the real one lacks, and can choose the wrong order."], "caution": "The crystal's structure or ground state is in some doubt; see the notes after the results.", "structure": {"cell": {"a": 2.853, "c": 12.311}, "sites": [["Mn", "2g", 0, 0, 0.3455], ["Mn", "2h", "1/3", "2/3", 0.1679], ["Ga", "1a", 0, 0, 0], ["Si", "1d", "1/3", "2/3", 0.5], ["C", "2i", "2/3", "1/3", 0.2541]], "relaxed_in": "r²SCAN", "starting_structure": "a calculated one from the Open Quantum Materials Database"}, "values": {"anisotropy_constant_MJ_per_m3": -0.27, "anisotropy_energy_meV_per_magnetic_atom": -0.037, "easy_plane_at_right_angles_to": "c", "direction_is_clear_of_the_k_point_error": true, "orbital_moments_μB": {"spins along c": {"Mn1": 0.025, "Mn2": 0.022}, "spins along a": {"Mn1": 0.022, "Mn2": 0.025}}}, "ground_state": {"method": "r²SCAN", "program": "dft", "energy_above_hull_meV_per_atom": 82, "magnetic_order": "antiferromagnetic"}, "notes_on_the_results": {"notes": ["In the calculated order, spins are parallel out to 2.85 Å, and opposed in all of the Mn1–Mn1 pairs at 3.80 Å and in none of the Mn1–Mn2 pairs at 3.95 Å. An element's sites are numbered as they come in the structure. The real crystal's pattern can be another.", "Spin–orbit coupling is added to the collinear state by second variation. In r²SCAN the spin moments within atomic spheres are Mn1 ±2.21, Mn2 ±2.23, C ±0.24 μB.", "The spins lie in the plane at right angles to c. Along c they cost 0.0368 meV per magnetic atom more, so K = −0.272 MJ/m³, to within about 0.087 from the k-points and how they are summed.", "In meV per magnetic atom, the energy along a less that along c is made of +0.090 from spin–orbit coupling in second variation with smearing, −0.023 from removing the smearing and −0.103 from the dipolar fields between the atoms (without a sample's shape). Half the change in each element's spin–orbit energy is Mn +0.082, Ga +0.008, Si −0.001, C +0.000. That splits what two elements cause together equally between them, and would add up to the first part if second order were exact.", "Orbital moments are means over a site's atoms, projected on orthogonalised (Löwdin) atomic orbitals, in second variation, and positive where parallel to the atom's spin.", "The dipolar part is summed over the spin density of the run without spin–orbit coupling. It leaves out each atom's field on itself, taking an atom to be all the points that lie nearest to it.", "In its projected form, r²SCAN sees the spin density only along the direction that is being tested, so a tilt of the spins away from that direction has no exchange field.", "The finest k-mesh has 13,689 points. The directions' energies are summed on it by tetrahedra, which have no smearing but converge more slowly with the k-mesh. The density, the spin and orbital moments and the elements' shares have a Gaussian smearing of 0.1 eV. The PAW data and the cutoff, of 528 eV, are the defaults of the DFT code.", "The remaining notes are on the crystal's structure and ground state.", "Against the structure on which the magnetic orders were first compared, the lowest one's relaxation strains the crystal by up to 1.8%."]}, "run_times": {"this_property": ["r²SCAN single point (8 atoms, 507 k-points, spin-polarised): 18 s on 4 vCPUs (Intel Xeon).", "NumPy and SciPy, dipolar sum over the spin density: 4 s on 4 vCPUs (Intel Xeon).", "r²SCAN single point with force-theorem magnetic anisotropy, continued from the converged state, 2 runs (8 atoms, 507 k-points, spin-polarised): 3.0 min (4,056-point k-mesh for the non-self-consistent bands) and 6.3 min (13,689-point k-mesh for the non-self-consistent bands) on 4 vCPUs (Intel Xeon).", "Together these used 39 vCPU-minutes."]}}